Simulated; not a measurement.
{"formula": "Na2TcF7", "space_group": "C2/c", "property": "magnetic ground state among collinear orders", "method": {"name": "r²SCAN", "program": "dft", "known_error": "On insulators without a U in our tests, it told rightly whether a magnet has a net moment or is an antiferromagnet in 124 of 135, missed measured ordered moments by 0.4 μB on average, and gave an order to 9 of 22 that really have none. Its competing phases and elements may have used any of our builds. Put on one zero, their energies agreed within 0.13 meV per atom in nine of ten, but about one magnetic run in fifty ended in another state."}, "notes": ["The moments are spins alone, and a site's is that within a sphere whose radius is about 0.4 of its atom's shortest bond. That holds only a third to three quarters of a 4d or 5d ion's spin.", "A label such as F2 counts that element's sites, in the structure's order."], "caution": "Some of these results are doubtful; see the notes after them.", "structure": {"cell": {"a": 12.428, "b": 6.13, "c": 8.604, "beta": 128.28}, "sites": [["Na", "8f", 0.1924, 0.0785, 0.2877], ["Tc", "4e", 0, 0.6259, 0.25], ["F", "4e", 0, 0.942, 0.25], ["F", "8f", 0.0869, 0.3288, 0.0258], ["F", "8f", 0.1193, 0.373, 0.3753], ["F", "8f", 0.1623, 0.2996, 0.7772]], "relaxed_in": "r²SCAN", "starting_structure": "a calculated one from the Alexandria database"}, "values": {"magnetic_order": "antiferromagnetic", "kind_of_order_is_decided_in_this_method": true, "net_moment_μB_per_formula_unit": 0.0, "site_moments_μB": {"Tc": [1.15, -1.15], "F2": [0.07, -0.07], "F4": [0.04, -0.04]}, "list_of_orders": [{"order": "the ground state's order (spins opposed in all of the Tc–Tc pairs at 4.57 Å and all at 5.13 Å)", "energy_meV_per_magnetic_atom": -1.4}, {"order": "spins opposed in all of the Tc–Tc pairs at 4.57 Å and half at 5.13 Å", "energy_meV_per_magnetic_atom": -1.0}, {"order": "spins opposed in half of the Tc–Tc pairs at 4.57 Å and all at 5.13 Å", "energy_meV_per_magnetic_atom": -1.0}, {"order": "spins opposed in half of the Tc–Tc pairs at 4.57 Å and half at 5.13 Å", "energy_meV_per_magnetic_atom": -0.7}, {"order": "parallel spins", "energy_meV_per_magnetic_atom": 0}]}, "ground_state": {"method": "r²SCAN", "program": "dft", "energy_above_hull_meV_per_atom": 0}, "notes_on_the_results": {"notes": ["By their coarse meshes of k-points, the list's energies can be several meV off.", "Spins are opposed in all of the Tc–Tc pairs at 4.57 Å and in all at 5.13 Å. The spins form alternating (001) layers, 3.4 Å apart.", "This is the lowest state found from 11 collinear starts. The list's distances and energies, per Tc, are from rougher runs with fewer k-points, on the structure relaxed from parallel spins. With the full k-points, and relaxed only where that promised a gain, this state lies 1.4 meV per Tc below parallel spins. Relaxing this order promised next to no gain, so its structure is the one to which the parallel start relaxed. The list leaves out further states, from −0.7 up.", "Without a U, the gap in r²SCAN of a compound with moments on an open d shell can be several times too narrow."]}}